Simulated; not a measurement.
{"material": "amorphous P₀.₈La₀.₂O₂.₃ on GaN", "family": "amorphous insulators on GaN and silicon carbide", "design": {"channel": "GaN", "host": "P", "guest": "La", "share": 0.2, "nitrogen": 0}, "what": "one periodic stack of amorphous P₀.₈La₀.₂O₂.₃ and GaN(0001), with two interfaces", "formula": "Ga120La7H18N120O87P27", "method": "Quenched from the melt with the learned potential PET-MAD, and partly relaxed in r²SCAN with the channel's inner planes held. The barriers use this stack's line-up, HSE06 edges for the channel, and dielectric-dependent PBE0 edges for the vibrating glass. The channel is two mirrored halves, whose backs are capped with hydrogen and face each other across a gap.", "check_against_measurements": {"summary": "Barriers for holes were compared with 18 photoemission values from three groups, mostly of simple oxides on GaN. A change of insulator within one group's values was 0.63 eV off, against 1.03 eV for predicting no change, but among the metal oxides alone it was hardly better than predicting no change. Barriers for electrons failed the same check (1.6 eV off, no better than no change), and oxynitrides, the interface's own dipole and the other properties are unchecked.", "properties": {"barrier for holes": {"bar": "missed, with an error in a change of 0.63 eV, where 0.5 was allowed and predicting no change gives 1.03", "least_change_taken_as_resolved": "0.65 eV"}}, "failed": {"barrier for electrons": "an error in a change of 1.63 eV, against a bar of 0.50 and 1.60 for predicting no change"}}, "known_limit": "Against 12 measured cases on GaN and SiC, ten of this method's conduction edges were within about 0.8 eV, as often high as low. MgO's was about 3 eV too low, and that of an oxide of Al and Ti 1.5 eV too high. So a change in the barrier for electrons between insulators was no better than predicting none.", "caveats": ["By our own rule, a cell is partly crystallised if its cations' strongest Bragg peak is over half a perfect crystal's. Glassy ones have 0.15 to 0.4 of it, and some lie between.", "The hybrid's gaps of these glasses can miss those of real films by about 2 eV either way. Silica's is 9.9 eV against a measured 8.9 (Afanas'ev and Stesmans, 2000), and MgO's barriers on GaN are 2.3 eV for holes and 0.1 for electrons, against a measured 1.2 and 2.8 (Supardan and colleagues, 2019)."], "quench_ps": 13.8, "partly_crystallised": false, "strongest_bragg_peak_of_the_cations": 0.237, "barriers_ev": {"electrons": 4.471, "holes": 1.408}, "r2scan_gap_at_one_k_point_ev": 1.864, "largest_force_left_ev_angstrom": 0.11, "structure_from_learned_potential": {"lattice_angstrom": [[9.567, 5.524, 0.0], [-9.567, 5.524, 0.0], [0.0, 0.0, 48.919]], "sites_fractional": [["Ga", 0.997, 0.4922, 0.5741], ["Ga", 0.1612, 0.8298, 0.5738], ["Ga", 0.9973, 0.995, 0.5717], ["Ga", 0.1633, 0.3286, 0.5725], ["Ga", 0.333, 0.6626, 0.5722], ["Ga", 0.3317, 0.1626, 0.5724], ["Ga", 0.4942, 0.4892, 0.5743], ["Ga", 0.665, 0.8296, 0.5709], ["Ga", 0.4966, 0.9923, 0.5745], ["Ga", 0.6579, 0.3278, 0.575], ["Ga", 0.8316, 0.6628, 0.5723], ["Ga", 0.8328, 0.1644, 0.5729], ["N", 0.1635, 0.6627, 0.562], ["N", 0.3309, 0.9932, 0.5613], ["N", 0.1643, 0.1624, 0.5603], ["N", 0.3309, 0.4951, 0.5606], ["N", 0.4975, 0.8301, 0.5588], ["N", 0.4972, 0.3282, 0.5588], ["N", 0.6617, 0.659, 0.5611], ["N", 0.8318, 0.9978, 0.56], ["N", 0.6625, 0.1618, 0.5622], ["N", 0.8296, 0.493, 0.5619], ["N", 0.9975, 0.8288, 0.5586], ["N", 0.9978, 0.3296, 0.5589], ["Ga", 0.166, 0.6662, 0.521], ["Ga", 0.3333, 0.9989, 0.5208], ["Ga", 0.1668, 0.1664, 0.5203], ["Ga", 0.3335, 0.4992, 0.5205], ["Ga", 0.4995, 0.8335, 0.5198], ["Ga", 0.5001, 0.3331, 0.52], ["Ga", 0.6656, 0.6648, 0.5206], ["Ga", 0.8335, 0.0004, 0.52], ["Ga", 0.6658, 0.1662, 0.5212], ["Ga", 0.8327, 0.4983, 0.5211], ["Ga", 0.0, 0.8328, 0.5197], ["Ga", 0.9999, 0.3332, 0.5199], ["N", 0.0, 0.5, 0.5074], ["N", 0.1667, 0.8333, 0.5074], ["N", 0.0, 0.0, 0.5074], ["N", 0.1667, 0.3333, 0.5074], ["N", 0.3333, 0.6667, 0.5074], ["N", 0.3333, 0.1667, 0.5074], ["N", 0.5, 0.5, 0.5074], ["N", 0.6667, 0.8333, 0.5074], ["N", 0.5, 0.0, 0.5074], ["N", 0.6667, 0.3333, 0.5074], ["N", 0.8333, 0.6667, 0.5074], ["N", 0.8333, 0.1667, 0.5074], ["Ga", 0.0, 0.5, 0.4674], ["Ga", 0.1667, 0.8333, 0.4674], ["Ga", 0.0, 0.0, 0.4674], ["Ga", 0.1667, 0.3333, 0.4674], ["Ga", 0.3333, 0.6667, 0.4674], ["Ga", 0.3333, 0.1667, 0.4674], ["Ga", 0.5, 0.5, 0.4674], ["Ga", 0.6667, 0.8333, 0.4674], ["Ga", 0.5, 0.0, 0.4674], ["Ga", 0.6667, 0.3333, 0.4674], ["Ga", 0.8333, 0.6667, 0.4674], ["Ga", 0.8333, 0.1667, 0.4674], ["N", 0.1667, 0.6667, 0.4543], ["N", 0.3333, 1.0, 0.4543], ["N", 0.1667, 0.1667, 0.4543], ["N", 0.3333, 0.5, 0.4543], ["N", 0.5, 0.8333, 0.4543], ["N", 0.5, 0.3333, 0.4543], ["N", 0.6667, 0.6667, 0.4543], ["N", 0.8333, 1.0, 0.4543], ["N", 0.6667, 0.1667, 0.4543], ["N", 0.8333, 0.5, 0.4543], ["N", 0.0, 0.8333, 0.4543], ["N", 1.0, 0.3333, 0.4543], ["Ga", 0.1667, 0.6667, 0.4143], ["Ga", 0.3333, 1.0, 0.4143], ["Ga", 0.1667, 0.1667, 0.4143], ["Ga", 0.3333, 0.5, 0.4143], ["Ga", 0.5, 0.8333, 0.4143], ["Ga", 0.5, 0.3333, 0.4143], ["Ga", 0.6667, 0.6667, 0.4143], ["Ga", 0.8333, 1.0, 0.4143], ["Ga", 0.6667, 0.1667, 0.4143], ["Ga", 0.8333, 0.5, 0.4143], ["Ga", 0.0, 0.8333, 0.4143], ["Ga", 1.0, 0.3333, 0.4143], ["N", 0.0, 0.5, 0.4012], ["N", 0.1667, 0.8333, 0.4012], ["N", 0.0, 0.0, 0.4012], ["N", 0.1667, 0.3333, 0.4012], ["N", 0.3333, 0.6667, 0.4012], ["N", 0.3333, 0.1667, 0.4012], ["N", 0.5, 0.5, 0.4012], ["N", 0.6667, 0.8333, 0.4012], ["N", 0.5, 0.0, 0.4012], ["N", 0.6667, 0.3333, 0.4012], ["N", 0.8333, 0.6667, 0.4012], ["N", 0.8333, 0.1667, 0.4012], ["Ga", 0.0, 0.5, 0.3612], ["Ga", 0.1667, 0.8333, 0.3612], ["Ga", 0.0, 0.0, 0.3612], ["Ga", 0.1667, 0.3333, 0.3612], ["Ga", 0.3333, 0.6667, 0.3612], ["Ga", 0.3333, 0.1667, 0.3612], ["Ga", 0.5, 0.5, 0.3612], ["Ga", 0.6667, 0.8333, 0.3612], ["Ga", 0.5, 0.0, 0.3612], ["Ga", 0.6667, 0.3333, 0.3612], ["Ga", 0.8333, 0.6667, 0.3612], ["Ga", 0.8333, 0.1667, 0.3612], ["N", 0.1667, 0.6667, 0.3481], ["N", 0.3333, 1.0, 0.3481], ["N", 0.1667, 0.1667, 0.3481], ["N", 0.3333, 0.5, 0.3481], ["N", 0.5, 0.8333, 0.3481], ["N", 0.5, 0.3333, 0.3481], ["N", 0.6667, 0.6667, 0.3481], ["N", 0.8333, 1.0, 0.3481], ["N", 0.6667, 0.1667, 0.3481], ["N", 0.8333, 0.5, 0.3481], ["N", 0.0, 0.8333, 0.3481], ["N", 1.0, 0.3333, 0.3481], ["H", 0.3333, 1.0, 0.3273], ["H", 0.1667, 0.1667, 0.3273], ["H", 0.3333, 0.5, 0.3273], ["H", 0.5, 0.8333, 0.3273], ["H", 0.6667, 0.6667, 0.3273], ["H", 0.6667, 0.1667, 0.3273], ["H", 0.8333, 0.5, 0.3273], ["H", 0.0, 0.8333, 0.3273], ["H", 1.0, 0.3333, 0.3273], ["Ga", 0.01, 0.5077, 0.0004], ["Ga", 0.1718, 0.8379, 0.0019], ["Ga", 0.0013, 1.0, 0.9999], ["Ga", 0.1677, 0.3389, 0.0001], ["Ga", 0.3393, 0.6742, 0.0004], ["Ga", 0.3391, 0.1746, 0.9997], ["Ga", 0.5037, 0.5049, 0.0026], ["Ga", 0.667, 0.8366, 0.0001], ["Ga", 0.5037, 0.0005, 0.0003], ["Ga", 0.6689, 0.3372, 0.0005], ["Ga", 0.8405, 0.6728, 0.0001], ["Ga", 0.8369, 0.1648, 0.0004], ["N", 0.1732, 0.6732, 0.0141], ["N", 0.339, 0.0077, 0.0123], ["N", 0.1688, 0.1707, 0.0114], ["N", 0.3351, 0.504, 0.0131], ["N", 0.5038, 0.8372, 0.015], ["N", 0.5036, 0.3366, 0.0146], ["N", 0.6731, 0.6717, 0.0127], ["N", 0.836, 0.9983, 0.0137], ["N", 0.671, 0.1705, 0.0119], ["N", 0.8387, 0.5035, 0.0117], ["N", 0.0043, 0.8369, 0.0145], ["N", 0.0001, 0.3357, 0.0131], ["Ga", 0.1679, 0.6676, 0.0536], ["Ga", 0.3345, 0.0013, 0.0529], ["Ga", 0.1668, 0.167, 0.0525], ["Ga", 0.3332, 0.5008, 0.0532], ["Ga", 0.5005, 0.8336, 0.0538], ["Ga", 0.5003, 0.3332, 0.0538], ["Ga", 0.6683, 0.6683, 0.0531], ["Ga", 0.8335, 0.9991, 0.0532], ["Ga", 0.6673, 0.1669, 0.0527], ["Ga", 0.8343, 0.5007, 0.0527], ["Ga", 0.0003, 0.8339, 0.0536], ["Ga", 0.9998, 0.3335, 0.0531], ["N", 0.0, 0.5, 0.0662], ["N", 0.1667, 0.8333, 0.0662], ["N", 0.0, 0.0, 0.0662], ["N", 0.1667, 0.3333, 0.0662], ["N", 0.3333, 0.6667, 0.0662], ["N", 0.3333, 0.1667, 0.0662], ["N", 0.5, 0.5, 0.0662], ["N", 0.6667, 0.8333, 0.0662], ["N", 0.5, 0.0, 0.0662], ["N", 0.6667, 0.3333, 0.0662], ["N", 0.8333, 0.6667, 0.0662], ["N", 0.8333, 0.1667, 0.0662], ["Ga", 0.0, 0.5, 0.1062], ["Ga", 0.1667, 0.8333, 0.1062], ["Ga", 0.0, 0.0, 0.1062], ["Ga", 0.1667, 0.3333, 0.1062], ["Ga", 0.3333, 0.6667, 0.1062], ["Ga", 0.3333, 0.1667, 0.1062], ["Ga", 0.5, 0.5, 0.1062], ["Ga", 0.6667, 0.8333, 0.1062], ["Ga", 0.5, 0.0, 0.1062], ["Ga", 0.6667, 0.3333, 0.1062], ["Ga", 0.8333, 0.6667, 0.1062], ["Ga", 0.8333, 0.1667, 0.1062], ["N", 0.1667, 0.6667, 0.1193], ["N", 0.3333, 1.0, 0.1193], ["N", 0.1667, 0.1667, 0.1193], ["N", 0.3333, 0.5, 0.1193], ["N", 0.5, 0.8333, 0.1193], ["N", 0.5, 0.3333, 0.1193], ["N", 0.6667, 0.6667, 0.1193], ["N", 0.8333, 1.0, 0.1193], ["N", 0.6667, 0.1667, 0.1193], ["N", 0.8333, 0.5, 0.1193], ["N", 0.0, 0.8333, 0.1193], ["N", 1.0, 0.3333, 0.1193], ["Ga", 0.1667, 0.6667, 0.1593], ["Ga", 0.3333, 1.0, 0.1593], ["Ga", 0.1667, 0.1667, 0.1593], ["Ga", 0.3333, 0.5, 0.1593], ["Ga", 0.5, 0.8333, 0.1593], ["Ga", 0.5, 0.3333, 0.1593], ["Ga", 0.6667, 0.6667, 0.1593], ["Ga", 0.8333, 1.0, 0.1593], ["Ga", 0.6667, 0.1667, 0.1593], ["Ga", 0.8333, 0.5, 0.1593], ["Ga", 0.0, 0.8333, 0.1593], ["Ga", 1.0, 0.3333, 0.1593], ["N", 0.0, 0.5, 0.1724], ["N", 0.1667, 0.8333, 0.1724], ["N", 0.0, 0.0, 0.1724], ["N", 0.1667, 0.3333, 0.1724], ["N", 0.3333, 0.6667, 0.1724], ["N", 0.3333, 0.1667, 0.1724], ["N", 0.5, 0.5, 0.1724], ["N", 0.6667, 0.8333, 0.1724], ["N", 0.5, 0.0, 0.1724], ["N", 0.6667, 0.3333, 0.1724], ["N", 0.8333, 0.6667, 0.1724], ["N", 0.8333, 0.1667, 0.1724], ["Ga", 0.0, 0.5, 0.2124], ["Ga", 0.1667, 0.8333, 0.2124], ["Ga", 0.0, 0.0, 0.2124], ["Ga", 0.1667, 0.3333, 0.2124], ["Ga", 0.3333, 0.6667, 0.2124], ["Ga", 0.3333, 0.1667, 0.2124], ["Ga", 0.5, 0.5, 0.2124], ["Ga", 0.6667, 0.8333, 0.2124], ["Ga", 0.5, 0.0, 0.2124], ["Ga", 0.6667, 0.3333, 0.2124], ["Ga", 0.8333, 0.6667, 0.2124], ["Ga", 0.8333, 0.1667, 0.2124], ["N", 0.1667, 0.6667, 0.2255], ["N", 0.3333, 1.0, 0.2255], ["N", 0.1667, 0.1667, 0.2255], ["N", 0.3333, 0.5, 0.2255], ["N", 0.5, 0.8333, 0.2255], ["N", 0.5, 0.3333, 0.2255], ["N", 0.6667, 0.6667, 0.2255], ["N", 0.8333, 1.0, 0.2255], ["N", 0.6667, 0.1667, 0.2255], ["N", 0.8333, 0.5, 0.2255], ["N", 0.0, 0.8333, 0.2255], ["N", 1.0, 0.3333, 0.2255], ["H", 0.3333, 1.0, 0.2463], ["H", 0.1667, 0.1667, 0.2463], ["H", 0.3333, 0.5, 0.2463], ["H", 0.5, 0.8333, 0.2463], ["H", 0.6667, 0.6667, 0.2463], ["H", 0.6667, 0.1667, 0.2463], ["H", 0.8333, 0.5, 0.2463], ["H", 0.0, 0.8333, 0.2463], ["H", 1.0, 0.3333, 0.2463], ["O", 0.4759, 0.6151, 0.6867], ["P", 0.9873, 0.8293, 0.6195], ["O", 0.7366, 0.1761, 0.8528], ["O", 0.0265, 0.8264, 0.9214], ["O", 0.0114, 0.7138, 0.8038], ["O", 0.4277, 0.3454, 0.8759], ["O", 0.6597, 0.7813, 0.7812], ["O", 0.5024, 0.4182, 0.7083], ["O", 0.9861, 0.5824, 0.7617], ["O", 0.3769, 0.6821, 0.6095], ["O", 0.1248, 0.8343, 0.6115], ["O", 0.0802, 0.5436, 0.9645], ["O", 0.2134, 0.2921, 0.7326], ["P", 0.5135, 0.36, 0.9535], ["O", 0.2158, 0.8708, 0.8868], ["P", 0.5547, 0.3597, 0.8904], ["O", 0.6035, 0.286, 0.8325], ["O", 0.132, 0.9496, 0.6896], ["P", 0.2253, 0.941, 0.7487], ["O", 0.0472, 0.6888, 0.6785], ["O", 0.6404, 0.3486, 0.9625], ["O", 0.2887, 0.9856, 0.8393], ["O", 0.5735, 0.2408, 0.7754], ["O", 0.9383, 0.3342, 0.9389], ["P", 0.4739, 0.3067, 0.6223], ["P", 0.7799, 0.8098, 0.7078], ["P", 0.4144, 0.9173, 0.7151], ["O", 0.4002, 0.8568, 0.8602], ["O", 0.5144, 0.7962, 0.6512], ["O", 0.3753, 0.2266, 0.9618], ["O", 0.9718, 0.838, 0.6508], ["P", 0.885, 0.1696, 0.9354], ["La", 0.5772, 0.0304, 0.8876], ["O", 0.8306, 0.698, 0.7704], ["La", 0.3858, 0.2099, 0.8081], ["O", 0.1596, 0.3634, 0.9626], ["O", 0.0717, 0.8429, 0.7579], ["P", 0.972, 0.6983, 0.7739], ["O", 0.8617, 0.6923, 0.6096], ["P", 0.0798, 0.2999, 0.6787], ["O", 0.2643, 0.3056, 0.8283], ["P", 0.105, 0.916, 0.8943], ["O", 0.7538, 0.1099, 0.9191], ["P", 0.0086, 0.0471, 0.7997], ["O", 0.8659, 0.4332, 0.8378], ["O", 0.4581, 0.2922, 0.6528], ["O", 0.5013, 0.843, 0.9211], ["P", 0.2657, 0.8574, 0.8548], ["O", 0.0165, 0.9674, 0.9623], ["P", 0.0261, 0.8081, 0.6792], ["O", 0.5669, 0.0224, 0.7911], ["P", 0.7607, 0.7522, 0.7941], ["O", 0.0012, 0.1561, 0.9228], ["O", 0.0161, 0.1452, 0.6872], ["P", 0.2941, 0.4039, 0.7541], ["O", 0.8592, 0.1199, 0.9654], ["O", 0.4527, 0.0604, 0.7064], ["O", 0.9592, 0.1013, 0.7771], ["O", 0.1549, 0.8429, 0.964], ["La", 0.3039, 0.1954, 0.6916], ["O", 0.2, 0.4516, 0.7671], ["O", 0.7517, 0.1818, 0.7547], ["O", 0.4657, 0.4339, 0.6105], ["P", 0.6702, 0.1848, 0.7785], ["P", 0.5039, 0.8381, 0.9516], ["O", 0.8404, 0.9292, 0.7266], ["La", 0.8739, 0.639, 0.85], ["O", 0.9846, 0.9589, 0.6089], ["O", 0.773, 0.2484, 0.8033], ["O", 0.3502, 0.171, 0.6095], ["O", 0.4931, 0.9237, 0.7453], ["O", 0.2509, 0.0776, 0.7397], ["P", 0.585, 0.7159, 0.6643], ["O", 0.1801, 0.0668, 0.9013], ["O", 0.3812, 0.3723, 0.7731], ["P", 0.5051, 0.8175, 0.6191], ["O", 0.9975, 0.312, 0.652], ["P", 0.0004, 0.3204, 0.6205], ["O", 0.2319, 0.3551, 0.672], ["O", 0.8881, 0.7036, 0.9625], ["O", 0.3262, 0.9614, 0.7745], ["O", 0.6385, 0.6486, 0.6467], ["O", 0.9909, 0.8576, 0.8732], ["La", 0.9533, 0.1868, 0.7332], ["O", 0.1476, 0.715, 0.8452], ["O", 0.6579, 0.6731, 0.722], ["O", 0.2553, 0.8482, 0.7291], ["O", 0.8958, 0.8891, 0.8067], ["La", 0.2288, 0.2987, 0.9059], ["O", 0.6447, 0.8397, 0.6082], ["P", 0.1218, 0.2774, 0.8371], ["O", 0.008, 0.1196, 0.8277], ["O", 0.6922, 0.4879, 0.8834], ["O", 0.5068, 0.9722, 0.9634], ["O", 0.1061, 0.2768, 0.8677], ["O", 0.7036, 0.8369, 0.6832], ["P", 0.7407, 0.286, 0.8341], ["O", 0.1799, 0.4887, 0.9201], ["O", 0.6335, 0.8328, 0.963], ["O", 0.0402, 0.3694, 0.7009], ["P", 0.4398, 0.9078, 0.7749], ["O", 0.0029, 0.4555, 0.6114], ["O", 0.8781, 0.7597, 0.6969], ["P", 0.5065, 0.5517, 0.7129], ["O", 0.0807, 0.3744, 0.8234], ["O", 0.5084, 0.3834, 0.9223], ["La", 0.1379, 0.5708, 0.8007], ["O", 0.1308, 0.3187, 0.61], ["O", 0.372, 0.7078, 0.9635], ["P", 0.0982, 0.4421, 0.946], ["O", 0.5577, 0.2258, 0.8943], ["O", 0.6142, 0.3196, 0.6118], ["O", 0.7242, 0.6495, 0.8174], ["O", 0.1471, 0.0564, 0.7959], ["O", 0.5155, 0.49, 0.9652], ["O", 0.4257, 0.8118, 0.6996], ["O", 0.8651, 0.1913, 0.6104], ["P", 0.0215, 0.8368, 0.9533], ["O", 0.37, 0.7692, 0.7882], ["O", 0.4064, 0.5458, 0.7356], ["O", 0.4889, 0.9445, 0.6127]]}, "structure_after_r2scan": {"lattice_angstrom": [[9.567, 5.524, 0.0], [-9.567, 5.524, 0.0], [0.0, 0.0, 48.919]], "sites_fractional": [["Ga", 0.9953, 0.4935, 0.5739], ["Ga", 0.1577, 0.8306, 0.5747], ["Ga", 0.9954, 0.9962, 0.5718], ["Ga", 0.1616, 0.3298, 0.5731], ["Ga", 0.3309, 0.6639, 0.5727], ["Ga", 0.3305, 0.1648, 0.5729], ["Ga", 0.4935, 0.4911, 0.5743], ["Ga", 0.6623, 0.83, 0.5721], ["Ga", 0.495, 0.9938, 0.5743], ["Ga", 0.6558, 0.3289, 0.5757], ["Ga", 0.8288, 0.6637, 0.572], ["Ga", 0.8313, 0.1659, 0.5731], ["N", 0.1619, 0.6646, 0.5621], ["N", 0.3282, 0.9941, 0.5618], ["N", 0.1626, 0.1639, 0.5605], ["N", 0.3293, 0.4965, 0.5609], ["N", 0.496, 0.8309, 0.559], ["N", 0.4961, 0.3296, 0.5588], ["N", 0.6597, 0.661, 0.5609], ["N", 0.8289, 0.9981, 0.5604], ["N", 0.6612, 0.1636, 0.5622], ["N", 0.8276, 0.4938, 0.5619], ["N", 0.996, 0.83, 0.5586], ["N", 0.9966, 0.3308, 0.5589], ["Ga", 0.1658, 0.6667, 0.5212], ["Ga", 0.3327, 0.999, 0.5212], ["Ga", 0.1666, 0.1668, 0.5205], ["Ga", 0.3332, 0.4994, 0.5208], ["Ga", 0.4995, 0.8335, 0.5199], ["Ga", 0.5001, 0.3333, 0.5201], ["Ga", 0.6652, 0.6654, 0.5207], ["Ga", 0.8329, 0.0002, 0.5204], ["Ga", 0.6656, 0.1666, 0.5214], ["Ga", 0.8322, 0.4983, 0.5212], ["Ga", 0.0, 0.833, 0.5198], ["Ga", 0.9999, 0.3332, 0.52], ["N", 0.0, 0.5, 0.5074], ["N", 0.1667, 0.8333, 0.5074], ["N", 0.0, 0.0, 0.5074], ["N", 0.1667, 0.3333, 0.5074], ["N", 0.3333, 0.6667, 0.5074], ["N", 0.3333, 0.1667, 0.5074], ["N", 0.5, 0.5, 0.5074], ["N", 0.6667, 0.8333, 0.5074], ["N", 0.5, 0.0, 0.5074], ["N", 0.6667, 0.3333, 0.5074], ["N", 0.8333, 0.6667, 0.5074], ["N", 0.8333, 0.1667, 0.5074], ["Ga", 0.0, 0.5, 0.4674], ["Ga", 0.1667, 0.8333, 0.4674], ["Ga", 0.0, 0.0, 0.4674], ["Ga", 0.1667, 0.3333, 0.4674], ["Ga", 0.3333, 0.6667, 0.4674], ["Ga", 0.3333, 0.1667, 0.4674], ["Ga", 0.5, 0.5, 0.4674], ["Ga", 0.6667, 0.8333, 0.4674], ["Ga", 0.5, 0.0, 0.4674], ["Ga", 0.6667, 0.3333, 0.4674], ["Ga", 0.8333, 0.6667, 0.4674], ["Ga", 0.8333, 0.1667, 0.4674], ["N", 0.1667, 0.6667, 0.4543], ["N", 0.3333, 1.0, 0.4543], ["N", 0.1667, 0.1667, 0.4543], ["N", 0.3333, 0.5, 0.4543], ["N", 0.5, 0.8333, 0.4543], ["N", 0.5, 0.3333, 0.4543], ["N", 0.6667, 0.6667, 0.4543], ["N", 0.8333, 1.0, 0.4543], ["N", 0.6667, 0.1667, 0.4543], ["N", 0.8333, 0.5, 0.4543], ["N", 0.0, 0.8333, 0.4543], ["N", 1.0, 0.3333, 0.4543], ["Ga", 0.1667, 0.6667, 0.4143], ["Ga", 0.3333, 1.0, 0.4143], ["Ga", 0.1667, 0.1667, 0.4143], ["Ga", 0.3333, 0.5, 0.4143], ["Ga", 0.5, 0.8333, 0.4143], ["Ga", 0.5, 0.3333, 0.4143], ["Ga", 0.6667, 0.6667, 0.4143], ["Ga", 0.8333, 1.0, 0.4143], ["Ga", 0.6667, 0.1667, 0.4143], ["Ga", 0.8333, 0.5, 0.4143], ["Ga", 0.0, 0.8333, 0.4143], ["Ga", 1.0, 0.3333, 0.4143], ["N", 0.0, 0.5, 0.4012], ["N", 0.1667, 0.8333, 0.4012], ["N", 0.0, 0.0, 0.4012], ["N", 0.1667, 0.3333, 0.4012], ["N", 0.3333, 0.6667, 0.4012], ["N", 0.3333, 0.1667, 0.4012], ["N", 0.5, 0.5, 0.4012], ["N", 0.6667, 0.8333, 0.4012], ["N", 0.5, 0.0, 0.4012], ["N", 0.6667, 0.3333, 0.4012], ["N", 0.8333, 0.6667, 0.4012], ["N", 0.8333, 0.1667, 0.4012], ["Ga", 0.0, 0.5, 0.3612], ["Ga", 0.1667, 0.8333, 0.3612], ["Ga", 0.0, 0.0, 0.3612], ["Ga", 0.1667, 0.3333, 0.3612], ["Ga", 0.3333, 0.6667, 0.3612], ["Ga", 0.3333, 0.1667, 0.3612], ["Ga", 0.5, 0.5, 0.3612], ["Ga", 0.6667, 0.8333, 0.3612], ["Ga", 0.5, 0.0, 0.3612], ["Ga", 0.6667, 0.3333, 0.3612], ["Ga", 0.8333, 0.6667, 0.3612], ["Ga", 0.8333, 0.1667, 0.3612], ["N", 0.1667, 0.6667, 0.3481], ["N", 0.3333, 1.0, 0.3481], ["N", 0.1667, 0.1667, 0.3481], ["N", 0.3333, 0.5, 0.3481], ["N", 0.5, 0.8333, 0.3481], ["N", 0.5, 0.3333, 0.3481], ["N", 0.6667, 0.6667, 0.3481], ["N", 0.8333, 1.0, 0.3481], ["N", 0.6667, 0.1667, 0.3481], ["N", 0.8333, 0.5, 0.3481], ["N", 0.0, 0.8333, 0.3481], ["N", 1.0, 0.3333, 0.3481], ["H", 0.3333, 1.0, 0.3273], ["H", 0.1667, 0.1667, 0.3273], ["H", 0.3333, 0.5, 0.3273], ["H", 0.5, 0.8333, 0.3273], ["H", 0.6667, 0.6667, 0.3273], ["H", 0.6667, 0.1667, 0.3273], ["H", 0.8333, 0.5, 0.3273], ["H", 0.0, 0.8333, 0.3273], ["H", 1.0, 0.3333, 0.3273], ["Ga", 0.0112, 0.5078, 0.9998], ["Ga", 0.1717, 0.8381, 0.0016], ["Ga", 0.0015, 0.0009, 0.9999], ["Ga", 0.1684, 0.339, 1.0], ["Ga", 0.34, 0.6747, 0.9998], ["Ga", 0.339, 0.1735, 1.0], ["Ga", 0.5033, 0.5038, 0.0018], ["Ga", 0.6675, 0.8368, 0.9997], ["Ga", 0.5042, 0.0004, 1.0], ["Ga", 0.6687, 0.337, 0.9998], ["Ga", 0.8411, 0.673, 0.9997], ["Ga", 0.8375, 0.1655, 0.0002], ["N", 0.1739, 0.6736, 0.0139], ["N", 0.3394, 0.0068, 0.0124], ["N", 0.1692, 0.1709, 0.0117], ["N", 0.3363, 0.505, 0.0129], ["N", 0.5044, 0.8373, 0.0149], ["N", 0.5043, 0.3369, 0.0146], ["N", 0.6729, 0.671, 0.0123], ["N", 0.836, 0.9987, 0.0136], ["N", 0.6713, 0.1708, 0.0118], ["N", 0.8393, 0.5035, 0.0113], ["N", 0.0044, 0.8371, 0.0145], ["N", 0.0008, 0.3363, 0.0131], ["Ga", 0.1681, 0.6677, 0.0533], ["Ga", 0.3345, 0.0011, 0.0528], ["Ga", 0.1668, 0.1671, 0.0525], ["Ga", 0.3336, 0.5011, 0.0529], ["Ga", 0.5005, 0.8336, 0.0536], ["Ga", 0.5005, 0.3335, 0.0536], ["Ga", 0.6681, 0.6681, 0.0527], ["Ga", 0.8334, 0.999, 0.0531], ["Ga", 0.6672, 0.167, 0.0525], ["Ga", 0.8344, 0.5007, 0.0524], ["Ga", 0.0003, 0.8339, 0.0535], ["Ga", 0.9999, 0.3337, 0.0529], ["N", 0.0, 0.5, 0.0662], ["N", 0.1667, 0.8333, 0.0662], ["N", 0.0, 0.0, 0.0662], ["N", 0.1667, 0.3333, 0.0662], ["N", 0.3333, 0.6667, 0.0662], ["N", 0.3333, 0.1667, 0.0662], ["N", 0.5, 0.5, 0.0662], ["N", 0.6667, 0.8333, 0.0662], ["N", 0.5, 0.0, 0.0662], ["N", 0.6667, 0.3333, 0.0662], ["N", 0.8333, 0.6667, 0.0662], ["N", 0.8333, 0.1667, 0.0662], ["Ga", 0.0, 0.5, 0.1062], ["Ga", 0.1667, 0.8333, 0.1062], ["Ga", 0.0, 0.0, 0.1062], ["Ga", 0.1667, 0.3333, 0.1062], ["Ga", 0.3333, 0.6667, 0.1062], ["Ga", 0.3333, 0.1667, 0.1062], ["Ga", 0.5, 0.5, 0.1062], ["Ga", 0.6667, 0.8333, 0.1062], ["Ga", 0.5, 0.0, 0.1062], ["Ga", 0.6667, 0.3333, 0.1062], ["Ga", 0.8333, 0.6667, 0.1062], ["Ga", 0.8333, 0.1667, 0.1062], ["N", 0.1667, 0.6667, 0.1193], ["N", 0.3333, 1.0, 0.1193], ["N", 0.1667, 0.1667, 0.1193], ["N", 0.3333, 0.5, 0.1193], ["N", 0.5, 0.8333, 0.1193], ["N", 0.5, 0.3333, 0.1193], ["N", 0.6667, 0.6667, 0.1193], ["N", 0.8333, 1.0, 0.1193], ["N", 0.6667, 0.1667, 0.1193], ["N", 0.8333, 0.5, 0.1193], ["N", 0.0, 0.8333, 0.1193], ["N", 1.0, 0.3333, 0.1193], ["Ga", 0.1667, 0.6667, 0.1593], ["Ga", 0.3333, 1.0, 0.1593], ["Ga", 0.1667, 0.1667, 0.1593], ["Ga", 0.3333, 0.5, 0.1593], ["Ga", 0.5, 0.8333, 0.1593], ["Ga", 0.5, 0.3333, 0.1593], ["Ga", 0.6667, 0.6667, 0.1593], ["Ga", 0.8333, 1.0, 0.1593], ["Ga", 0.6667, 0.1667, 0.1593], ["Ga", 0.8333, 0.5, 0.1593], ["Ga", 0.0, 0.8333, 0.1593], ["Ga", 1.0, 0.3333, 0.1593], ["N", 0.0, 0.5, 0.1724], ["N", 0.1667, 0.8333, 0.1724], ["N", 0.0, 0.0, 0.1724], ["N", 0.1667, 0.3333, 0.1724], ["N", 0.3333, 0.6667, 0.1724], ["N", 0.3333, 0.1667, 0.1724], ["N", 0.5, 0.5, 0.1724], ["N", 0.6667, 0.8333, 0.1724], ["N", 0.5, 0.0, 0.1724], ["N", 0.6667, 0.3333, 0.1724], ["N", 0.8333, 0.6667, 0.1724], ["N", 0.8333, 0.1667, 0.1724], ["Ga", 0.0, 0.5, 0.2124], ["Ga", 0.1667, 0.8333, 0.2124], ["Ga", 0.0, 0.0, 0.2124], ["Ga", 0.1667, 0.3333, 0.2124], ["Ga", 0.3333, 0.6667, 0.2124], ["Ga", 0.3333, 0.1667, 0.2124], ["Ga", 0.5, 0.5, 0.2124], ["Ga", 0.6667, 0.8333, 0.2124], ["Ga", 0.5, 0.0, 0.2124], ["Ga", 0.6667, 0.3333, 0.2124], ["Ga", 0.8333, 0.6667, 0.2124], ["Ga", 0.8333, 0.1667, 0.2124], ["N", 0.1667, 0.6667, 0.2255], ["N", 0.3333, 1.0, 0.2255], ["N", 0.1667, 0.1667, 0.2255], ["N", 0.3333, 0.5, 0.2255], ["N", 0.5, 0.8333, 0.2255], ["N", 0.5, 0.3333, 0.2255], ["N", 0.6667, 0.6667, 0.2255], ["N", 0.8333, 1.0, 0.2255], ["N", 0.6667, 0.1667, 0.2255], ["N", 0.8333, 0.5, 0.2255], ["N", 0.0, 0.8333, 0.2255], ["N", 1.0, 0.3333, 0.2255], ["H", 0.3333, 1.0, 0.2463], ["H", 0.1667, 0.1667, 0.2463], ["H", 0.3333, 0.5, 0.2463], ["H", 0.5, 0.8333, 0.2463], ["H", 0.6667, 0.6667, 0.2463], ["H", 0.6667, 0.1667, 0.2463], ["H", 0.8333, 0.5, 0.2463], ["H", 0.0, 0.8333, 0.2463], ["H", 1.0, 0.3333, 0.2463], ["O", 0.4619, 0.6592, 0.694], ["P", 0.9745, 0.8284, 0.6198], ["O", 0.7217, 0.1896, 0.8489], ["O", 0.0258, 0.8315, 0.9214], ["O", 0.975, 0.723, 0.8072], ["O", 0.4309, 0.3415, 0.8742], ["O", 0.6175, 0.7847, 0.7861], ["O", 0.4949, 0.4557, 0.7104], ["O", 0.9432, 0.5876, 0.7651], ["O", 0.3675, 0.6869, 0.6102], ["O", 0.1108, 0.8295, 0.6121], ["O", 0.0842, 0.5458, 0.9643], ["O", 0.2163, 0.3317, 0.7348], ["P", 0.5062, 0.3502, 0.9532], ["O", 0.2069, 0.8754, 0.886], ["P", 0.5492, 0.3479, 0.8908], ["O", 0.6015, 0.3198, 0.8316], ["O", 0.1341, 0.9822, 0.6824], ["P", 0.171, 0.9528, 0.7492], ["O", 0.0268, 0.7105, 0.6843], ["O", 0.6371, 0.3446, 0.9619], ["O", 0.2786, 0.997, 0.8391], ["O", 0.538, 0.2583, 0.7758], ["O", 0.9434, 0.3378, 0.9387], ["P", 0.4717, 0.3136, 0.6231], ["P", 0.7731, 0.8506, 0.7098], ["P", 0.3584, 0.9372, 0.714], ["O", 0.3961, 0.8719, 0.8594], ["O", 0.5014, 0.809, 0.6522], ["O", 0.3726, 0.2162, 0.9624], ["O", 0.9467, 0.8302, 0.6506], ["P", 0.8894, 0.1734, 0.9352], ["La", 0.5903, 0.031, 0.8851], ["O", 0.7856, 0.697, 0.7751], ["La", 0.3615, 0.2312, 0.8148], ["O", 0.1632, 0.3663, 0.963], ["O", 0.0266, 0.8482, 0.7618], ["P", 0.9302, 0.7031, 0.7776], ["O", 0.8478, 0.6944, 0.6091], ["P", 0.0803, 0.3297, 0.68], ["O", 0.2114, 0.276, 0.8451], ["P", 0.0961, 0.9193, 0.8937], ["O", 0.7585, 0.1144, 0.9188], ["P", 0.9787, 0.0678, 0.8012], ["O", 0.8638, 0.4449, 0.8329], ["O", 0.4531, 0.3015, 0.6534], ["O", 0.5058, 0.845, 0.9206], ["P", 0.2599, 0.8693, 0.8542], ["O", 0.0134, 0.9675, 0.9626], ["P", 0.0174, 0.835, 0.6799], ["O", 0.5297, 0.0345, 0.7862], ["P", 0.7269, 0.7655, 0.7981], ["O", 0.0065, 0.1595, 0.9234], ["O", 0.025, 0.1794, 0.6908], ["P", 0.2814, 0.4352, 0.7582], ["O", 0.8596, 0.1227, 0.9652], ["O", 0.4068, 0.0894, 0.7117], ["O", 0.9387, 0.1318, 0.7788], ["O", 0.1545, 0.8454, 0.9639], ["La", 0.2941, 0.2248, 0.6943], ["O", 0.1789, 0.4817, 0.7669], ["O", 0.714, 0.2009, 0.7508], ["O", 0.4712, 0.4443, 0.6107], ["P", 0.6334, 0.1998, 0.7752], ["P", 0.5067, 0.8397, 0.9511], ["O", 0.8192, 0.9703, 0.7282], ["La", 0.8478, 0.6358, 0.8518], ["O", 0.979, 0.9612, 0.6089], ["O", 0.7424, 0.2554, 0.7996], ["O", 0.3463, 0.1805, 0.6098], ["O", 0.4328, 0.9163, 0.7421], ["O", 0.1708, 0.0772, 0.7392], ["P", 0.5664, 0.7326, 0.669], ["O", 0.1694, 0.0712, 0.8995], ["O", 0.3461, 0.3948, 0.7809], ["P", 0.4975, 0.8203, 0.6199], ["O", 0.9905, 0.3182, 0.6522], ["P", 0.9967, 0.3246, 0.6209], ["O", 0.2311, 0.3903, 0.6723], ["O", 0.8884, 0.7042, 0.9623], ["O", 0.2901, 0.9876, 0.772], ["O", 0.6082, 0.6464, 0.6542], ["O", 0.9767, 0.8564, 0.8738], ["La", 0.9473, 0.2279, 0.7353], ["O", 0.1439, 0.7269, 0.8442], ["O", 0.6598, 0.7088, 0.7242], ["O", 0.2001, 0.8642, 0.7283], ["O", 0.8687, 0.9081, 0.8052], ["La", 0.2121, 0.3022, 0.8972], ["O", 0.6342, 0.8329, 0.6095], ["P", 0.0724, 0.2757, 0.842], ["O", 0.9596, 0.1256, 0.83], ["O", 0.6899, 0.4767, 0.886], ["O", 0.5097, 0.9733, 0.9632], ["O", 0.0267, 0.2865, 0.8705], ["O", 0.6922, 0.8646, 0.6843], ["P", 0.7287, 0.3016, 0.8304], ["O", 0.1856, 0.4926, 0.9201], ["O", 0.6355, 0.8329, 0.9627], ["O", 0.0343, 0.4017, 0.7003], ["P", 0.3934, 0.9218, 0.7723], ["O", 0.9981, 0.4584, 0.6112], ["O", 0.8861, 0.8209, 0.6995], ["P", 0.5028, 0.5879, 0.718], ["O", 0.0864, 0.3845, 0.8218], ["O", 0.4956, 0.3665, 0.922], ["La", 0.1036, 0.5797, 0.803], ["O", 0.1276, 0.3234, 0.6104], ["O", 0.3744, 0.7092, 0.963], ["P", 0.1038, 0.4441, 0.9459], ["O", 0.5488, 0.212, 0.8936], ["O", 0.6096, 0.32, 0.6123], ["O", 0.7023, 0.6778, 0.8236], ["O", 0.1219, 0.0856, 0.7998], ["O", 0.5082, 0.4809, 0.9645], ["O", 0.3643, 0.8503, 0.6926], ["O", 0.8627, 0.1946, 0.6105], ["P", 0.0209, 0.839, 0.9532], ["O", 0.3218, 0.7883, 0.7873], ["O", 0.4138, 0.5801, 0.7429], ["O", 0.4888, 0.9502, 0.6122]]}, "definitions": "The barrier for holes is the channel's valence edge less the insulator's, and that for electrons is the insulator's conduction edge less the channel's. By our own rule, the glass's valence edge passes over one filled level for every 20 anions, which in oxides usually puts it 0.2 to 0.7 eV under the highest, and with nitrogen can put it further. Its conduction edge passes over up to as many empty levels that are spread over fewer than ten atoms.", "run_times": ["r²SCAN and HSE06 on the channel's crystal (4 atoms): 11 s on 16 vCPUs (Intel Xeon).", "melt, quench and vibrations of the glass with PET-MAD, 6 runs (99 atoms): 812 to 2,364 s each on 4 vCPUs (AMD EPYC, Intel Xeon).", "r²SCAN relaxation of the glass in the DFT code, 6 runs (99 atoms): 220 to 445 s each on 16 vCPUs (AMD EPYC).", "levels of the glass in the DFT code, once with HSE06 and twice with dielectric-dependent PBE0, 6 runs (99 atoms): 234 to 857 s each on 16 vCPUs (AMD EPYC, Intel Xeon).", "melt and quench of the insulator on the channel with PET-MAD, 10 runs (289 atoms): 645 to 1,765 s each on 16 vCPUs (AMD EPYC, Intel Xeon).", "r²SCAN relaxation of the stack in the DFT code, 10 runs (379 atoms): 532 to 1,893 s each on 16 vCPUs (AMD EPYC, Intel Xeon)."]}